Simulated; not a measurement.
{"formula": "La3IrIn5", "space_group": "P-62m", "property": "relaxed structure and formation energy", "method": {"name": "r²SCAN", "program": "dft", "known_error": "On alloys and other crystals with few anions or none in our tests, it missed measured formation enthalpies by 0.05 eV per atom and volumes by 1.5% on average. Its competing phases and elements may have used any of our builds. Put on one zero, their energies agreed within 0.13 meV per atom in nine of ten, but about one magnetic run in fifty ended in another state."}, "notes": ["A learned potential took the relaxation's first steps, and DFT finished it. No distortion of lower symmetry was looked for, except any that an order of spins or orbitals brings, so the crystal may be unstable against one.", "The values with spin–orbit coupling rest on a further run, with no atom moved. All the others leave it out.", "The hull is built from a list of measured and predicted phases of these elements, in the same method. Most of those were relaxed by a learned potential and then loosely by DFT, which in a few left the potential's cell as it was.", "In our tests the cohesive energies of 22 transition metals missed by 0.4 eV per atom on average, and a compound carries its elements' errors in proportion.", "The states at the Fermi level are averaged over about 0.1 eV.", "A label such as In1 counts that element's sites, in the structure's order.", "The formation energy is relative to double hcp La, fcc Ir and tetragonal In.", "Our list of phases has no other structure of this formula, so none was compared."], "values": {"formation_energy_eV_per_atom": -0.72, "energy_above_hull_meV_per_atom": 0, "cohesive_energy_eV_per_atom": 4.15, "band_gap_eV": 0.0, "states_at_fermi_level_per_eV_per_atom": 0.46, "unenhanced_sommerfeld_coefficient_mJ_per_K2_per_mol_of_atoms": 1.09, "density_g_per_cm3": 8.14, "volume_Å3_per_atom": 26.83, "magnetic_order": "none", "formation_energy_with_spin_orbit_eV_per_atom": -0.722, "band_gap_with_spin_orbit_eV": 0.0, "states_at_fermi_level_with_spin_orbit_per_eV_per_atom": 0.46, "dimensions_of_bonding": 3, "is_polar": false, "nearest_neighbours_Å": {"Ir–In": 2.96, "La–Ir": 2.96, "In–In": 3.02}, "neighbours": {"La": "1 Ir at 2.96 Å and 10 In (4 at 3.36, 4 at 3.50 and 2 at 3.77 Å)", "Ir": "3 La at 2.96 Å and 6 In at 2.96 Å", "In1": "3 In at 3.02 Å and 6 La at 3.36 Å", "In2": "2 Ir at 2.96 Å, 4 In (2 at 3.02 and 2 at 3.09 Å) and 6 La (4 at 3.50 and 2 at 3.77 Å) [distorted cuboctahedron]"}, "lowest_mixture_of_other_formulas": [{"formula": "LaIn2", "space_group": "Imma", "share_of_atoms": 0.5, "formation_energy_eV_per_atom": -0.67, "structure_is_from": "the Materials Project"}, {"formula": "La3Ir2In4", "space_group": "P-6", "share_of_atoms": 0.5, "formation_energy_eV_per_atom": -0.746, "structure_is_by_analogy": true}], "energy_above_that_mixture_meV_per_atom": -11}, "structure": {"cell": {"a": 7.674, "c": 4.734}, "sites": [["La", "3f", 0.3858, 0, 0], ["Ir", "1a", 0, 0, 0], ["In", "2d", "1/3", "2/3", 0.5], ["In", "3g", 0.7676, 0, 0.5]], "relaxed_in": "r²SCAN", "before_relaxation": {"source": "a guess, made by putting other elements into another crystal's structure, and relaxing or resizing it with learned potentials", "space_group": "P-62m", "cell": {"a": 7.66, "c": 4.681}, "sites": [["La", "3f", 0.3865, 0, 0], ["Ir", "1a", 0, 0, 0], ["In", "2d", "1/3", "2/3", 0.5], ["In", "3g", 0.7677, 0, 0.5]]}}, "notes_on_the_results": {"notes": ["The relaxed crystal is itself among the listed phases, one built by analogy with a form of La₃RhIn₅.", "No lower state came from starting with parallel spins."]}, "run_times": {"relaxation_and_ground_state": ["The learned potential PET-MAD, first guess at the structure, which DFT may not use (9 atoms): 12 s on 4 vCPUs (AMD EPYC).", "r²SCAN single point, 5 runs (9 atoms): from 11 s (200 k-points, light settings) to 29 s (539 k-points) on 4 vCPUs (AMD EPYC), summing to 1.8 min.", "r²SCAN relaxation (9 atoms, 200 k-points, 5 steps): 27 s on 4 vCPUs (AMD EPYC).", "r²SCAN single point with band energies (9 atoms, 225 k-points, bands at 108 k-points): 13 s on 16 vCPUs (AMD EPYC).", "r²SCAN single point with density of states (9 atoms, 96 k-points, 768-point k-mesh for the density of states): 27 s on 4 vCPUs (AMD EPYC).", "r²SCAN+SOC single point with density of states (9 atoms, 96 k-points, 768-point k-mesh for the density of states): 24 s on 16 vCPUs (AMD EPYC).", "Together these used 22 vCPU-minutes."]}}